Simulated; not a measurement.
{"formula": "Dy2O3", "space_group": "Ia-3", "property": "point defect", "of": {"defect": "Si on Dy's site", "site": ["Dy", "24d", 0.2825, 0, 0.25]}, "method": {"name": "r²SCAN supercell at one k-point, searched from several starting structures in PBEsol, relaxed in VASP, given its energies by single points in our DFT code, corrected for its size, and set against HSE06's band edges, with VASP's changes of energy in a larger supercell of 160 atoms", "program": "VASP 6.6.1 for the supercells' structures, with our DFT code for their energies, our DFT code for the band edges and the permittivity, and pydefect 0.10.1 for the correction", "known_error": "This sort of defect wasn't checked systematically, but donors' levels deeper than 0.1 eV were 0.4 eV from measured ones on average, and anion vacancies' 0.6 eV; formation energies were 0.5 eV off for Schottky and Frenkel pairs, nearly all in halides, and a like calculation of neutral oxygen vacancies was 0.8 eV off; those tests had no larger supercell. All those tests but the oxygen vacancies' had VASP's energies for the supercells, and not our DFT code's. The cells weren't relaxed again in our DFT code, which would usually change the energies only slightly."}, "notes": ["Aligned by the mean electrostatic potential, HSE06's valence-band top lies 0.71 eV below r²SCAN's, and its conduction-band bottom 0.25 eV above r²SCAN's, whose gap is 4.52 eV with the supercell's settings. The 4f electrons of Dy are held in the core, so any band edge, level or trapping that they would bring is left out. Unless it is said below, a deep level stays put while those edges move, so its depth changes by that edge's shift.", "Only the nearest neighbours are listed, so longer bonds may be left out. An element's sites are numbered in the order in which the structure lists them. HSE06 often makes so wide a gap too narrow, by a few tenths of an eV or, in the widest, by over 2 eV, so levels may lie further from one edge or both than is given, and one just inside the true gap may be missed. The edges' error also passes into the formation energies of charged states, and of those with a shallow or localised carrier.", "The remaining notes are on the crystal's structure and ground state.", "Dy is calculated as trivalent, with its 4f electrons held in the core, so their moment and levels are left out. Its PAW file is pslibrary's, regenerated with an added f projector that was set by agreement with VASP.", "The gap in r²SCAN is usually too narrow, but the 4f levels that are left out, above all Pr's and Tb's, can really lie inside a wide gap, and make the real one narrower still."], "caution": "The crystal's structure or ground state is in some doubt; see the notes after the results.", "structure": {"cell": {"a": 10.598}, "sites": [["Dy", "8a", 0, 0, 0], ["Dy", "24d", 0.2825, 0, 0.25], ["O", "48e", 0.0986, 0.141, 0.6295]], "relaxed_in": "r²SCAN", "starting_structure": "a calculated one from the Materials Project"}, "values": {"host_band_gap_eV": 5.48, "stable_charges": null, "transition_levels": [{"charges": "+1/0", "above_valence_band_eV": null, "below_conduction_band_eV": null}], "formation_energy_with_fermi_level_at_valence_band_top_eV": {"+1": -1.47, "0": null}, "formation_energy_with_fermi_level_in_mid_gap_eV": 1.28, "growth_for_these_energies": {"favours_the_defect": "most", "chemical_potentials_from_elements_at_0_K_eV": {"Si": 0.0, "Dy": -2.35}, "in_equilibrium_with": ["elemental Si", "solid Dy₂SiO₅ from the Materials Project"]}, "unpaired_electrons_outside_4f_shells": {"+1": 0, "0": 1}}, "ground_state": {"method": "r²SCAN", "program": "our DFT code", "energy_above_hull_meV_per_atom": 0, "magnetic_order_without_4f_moments": "none"}, "notes_on_the_results": {"notes": ["Charges from +1 to −3 were calculated, in a supercell of 80 atoms whose images lie 10.6 Å apart. There, at one mean-value k-point, away from Γ, VASP relaxed 35 defect structures with PBEsol, and then, with r²SCAN, the best at each charge that the defect held. A relaxation stops, often at its first step in the second functional, once it is predicted to gain under 4 meV more in the first or 8 meV in the second, and that gain is counted. One that runs out of steps may have up to 50 meV left. The size correction (after Kumagai and Oba) uses a static permittivity of 12.8. Each of two sites of Dy had its own search through the charges. The numbers here are for the site Dy2, on which the defect costs least in r²SCAN, to within 0.05 eV, at a charge of 0.", "The formation energies and levels are from single points in our DFT code with r²SCAN, at the same k-point, on the structures that VASP relaxed: the perfect cell's and the defect's at charges of +1, 0, −1, −2 and −3, and also as the trapped electron distorts it. The elements' energies are our DFT code's too, as the chemical potentials are. The structures, the spins, the orbitals that decide which states count, the changes in the larger supercell and the relaxation that follows a capture are VASP's. So are r²SCAN's own gap and band edges above. Any other structure's energy is VASP's, plus the two codes' difference at the nearest of those charges. Our DFT code holds the 4f electrons of Dy in the core too, with an f projector that was set by agreement with VASP.", "With r²SCAN, VASP also relaxed the states that are stable or nearly so in a larger supercell, of 160 atoms whose images lie 15.0 Å apart, and corrected them likewise. That changed their energies by −0.02 eV at +1, −0.03 eV at 0, −0.04 eV at 0 with the electron trapped, +0.02 eV at −1, +0.03 eV at −2 and +0.04 eV at −3. The results include those changes, while the structures, the relaxation that follows a capture and any other state's energy are the first cell's. Counting from the valence-band top, the first cell alone gave (+1/0) at 4.67 eV; (0/−2) at 4.93 eV. Not all of that is settled.", "The charges' crossing (+1/−2) lies 4.86 eV above the valence-band top.", "At a charge of +1, it has 4 O at 1.69 Å, where Dy had 6 O at 2.25 to 2.33 Å (of which 2 O are now 2.98 Å away), and lies 0.4 Å off the site, and 2 O atoms have moved 0.7 Å towards the defect's site. At a charge of −2, with one unpaired electron and 42% of the atoms' spin on one Si, it has 2 O at 1.74 Å, where Dy had 6 O at 2.25 to 2.33 Å (of which 4 O are now 2.96 to 3.54 Å away), and lies 1.1 Å off the site. At a charge of 0 the defect has the localised electron. It is shared by two Dy, which close from 4.08 to 3.85 Å and hold 30% and 26% of its orbital.", "At a charge of −1 it or the atoms near it can rearrange, but the best such structure that was found misses being stable by 0.34 eV where it comes nearest: it has 2 O at 1.72 Å, where Dy had 6 O at 2.25 to 2.33 Å (of which 4 O are now 2.81 to 2.99 Å away), and lies 0.6 Å off the site.", "The following capture's numbers are only for information, and aren't settled, since the energy of one of its two charges isn't. At a charge of −2 the defect can capture a hole from the valence-band top, which frees 4.63 eV. The atoms then move, and give 1.01 eV to phonons, so the emission peaks at 3.63 eV. Of that relaxation, 0.32 eV is the correction for the cell's size, mostly for the ions' polarisation beyond it. The motion and its forces are only those within the cell. By the forces that set off that motion, the phonons' mean energy is 65 meV, and so the Huang–Rhys factor is 16. That makes the band 0.60 eV wide at half its height in the cold, and 0.65 eV at 300 K. The two states' parabolas cross 3.3 eV up, which is the classical barrier to capture without light. Any error in HSE06's gap passes into these energies. This capture is at the level (−1/−2), 4.63 eV above the valence-band top and 0.85 eV below the conduction-band bottom. That isn't among the levels above, since the state at a charge of −1 misses being stable by 0.34 eV where it comes nearest. In that state, it has 2 O at 1.72 Å, where Dy had 6 O at 2.25 to 2.33 Å (of which 4 O are now 2.81 to 2.99 Å away), and lies 0.6 Å off the site.", "The levels on the other site are only for information, and are from r²SCAN's energies in the first supercell, counted from HSE06's valence-band top. On Dy1 it costs 0.92 eV more in mid-gap, and has (+1/−1) at 4.40 eV.", "At a charge of 0 the electron is loosely trapped. In our tests such ones came out up to 1.1 eV deeper than in HSE06, so that charge's energy and levels aren't settled. The closed shell at a charge of −1 came out unstable beside a stable open one, from whose structure it wasn't started. So a lower form or spin of it may have been missed, and its energy and levels aren't settled. Whether a charge more negative than 0 is stable isn't known, since that turns on an energy that this method can't give.", "These numbers aren't settled, and are only for information. The charges that came out stable are +1, 0 and −2. With the Fermi level at the valence-band top, the formation energy came out at 3.18 eV at a charge of 0, 8.49 eV at −1, 13.12 eV at −2 and 18.73 eV at −3. A localised carrier's energy is from an orbital of the distorted cell without it, and moves with its band edge from r²SCAN to HSE06. Counted from the valence-band top, the runs put the level (+1/0) at 4.64 eV and the level (0/−2) at 4.97 eV.", "O₂ is taken as no richer than at 1000 K and 1 bar, and all else is at 0 K. With the Fermi level less than 1.47 eV above the valence-band top its energy is below zero, so it would form until it had pushed the Fermi level back.", "This defect has settled charges or levels only in DD-RSH-CAM, so no other functional confirms them.", "The remaining notes are on the crystal's structure and ground state.", "Only estimates put some other structures of this formula higher, so one may still be lower. They rest partly on a stored DFT result in VASP's r²SCAN+rVV10, shifted by a fit to the scale of our DFT code's r²SCAN, and partly on a structure that a learned potential relaxed, and DFT didn't."]}, "run_times": {"this_property": ["Our DFT code, r²SCAN single point (40 atoms, 3×3×3 k-mesh): 10 s on 4 vCPUs (AMD EPYC).", "Our DFT code, r²SCAN single point, 7 runs (80 atoms, 1 k-point): from 20 s (charged cell) to 42 s (spin-polarised, charged cell) on 16 vCPUs (Intel Xeon), summing to 3.2 min.", "Our DFT code, HSE06 single point with band energies (40 atoms, 2×2×2 k-mesh, bands at 2 k-points): 2.6 min on 16 vCPUs (AMD EPYC).", "Our DFT code, r²SCAN single point with band energies (40 atoms, 32 k-points, bands at 4 k-points): 18 s on 4 vCPUs (AMD EPYC).", "Our DFT code, r²SCAN single point with band energies (40 atoms, 32 k-points, bands at 12 k-points): 25 s on 16 vCPUs (Intel Xeon).", "Our DFT code, r²SCAN DFPT Γ-point phonons, permittivity and Born charges with their ground state (40 atoms, 3×3×3 k-mesh): 9.3 min on 16 vCPUs (AMD EPYC).", "pydefect, finite-size charge corrections, 51 runs: 2 to 4 s each on 4 vCPUs (AMD EPYC), summing to 2.2 min.", "Its runs, timed or not, include those on the perfect crystal, and any on an element, but not those behind its hull of competing phases."]}}